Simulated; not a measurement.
{"formula": "Na3USe4", "space_group": "Cmmm", "property": "relaxed structure and formation energy", "method": {"name": "r²SCAN+rVV10", "program": "dft", "known_error": "On compounds of Pa to Cm in our tests, with or without rVV10, it missed over 50 measured formation enthalpies by 0.07 to 0.08 eV per atom and 147 volumes by 2.2% on average. Its competing phases and elements may have used any of our builds. Put on one zero, their energies agreed within 0.13 meV per atom in nine of ten, but about one magnetic run in fifty ended in another state."}, "notes": ["A learned potential took the relaxation's first steps, and DFT finished it. No distortion of lower symmetry was looked for, except any that an order of spins or orbitals brings, so the crystal may be unstable against one.", "The values with spin–orbit coupling rest on a further run, with no atom moved and the spins started along c. All the others leave it out. With Pa to Cm we haven't tested the coupling's effect on the formation energy against measurement, and it can differ much between functionals and between programs.", "In our tests the cohesive energies of Th to Cm missed by up to 1 eV per atom.", "A label such as Na1 counts that element's sites, in the structure's order.", "The formation energy is relative to bcc Na, α-U and trigonal Se.", "A partly filled 5f shell has several states in r²SCAN, and a calculation can end in one that is up to 0.1 eV per atom above the lowest, with another gap and another ranking of the magnetic orders.", "The moments on uranium are the spins alone, without the orbital moment, which opposes the spin and is usually as large or larger. The real moments on uranium, and their order, may be quite different, or they may vanish.", "Uranium has no stable isotope, so this crystal is radioactive.", "Its gap is called direct or indirect in the zone of the magnetic cell, which is twice as large as the crystal's primitive cell and folds its bands. r²SCAN puts the filled 5f levels of uranium too high and the empty ones too low, so the real gap may be much wider than r²SCAN's.", "With spin–orbit coupling a gap in r²SCAN+rVV10 is usually too narrow, so it needn't be nearer the real one than the gap without.", "r²SCAN+rVV10 can choose the wrong magnetic order, or give one to a crystal that really has none."], "structure": {"cell": {"a": 8.314, "b": 11.568, "c": 4.19}, "sites": [["Na", "2a", 0, 0, 0], ["Na", "4f", 0.25, 0.25, 0.5], ["U", "2b", 0.5, 0, 0], ["Se", "4h", 0.2711, 0, 0.5], ["Se", "4i", 0, 0.2695, 0]], "relaxed_in": "r²SCAN+rVV10", "before_relaxation": {"source": "a calculated one, made by putting other elements into a structure from the Materials Project or the Crystallography Open Database and relaxing it with the learned potential PET-OMat", "space_group": "Cmmm", "cell": {"a": 8.436, "b": 11.775, "c": 4.234}, "sites": [["Na", "2a", 0, 0, 0], ["Na", "4f", 0.25, 0.25, 0.5], ["U", "2b", 0.5, 0, 0], ["Se", "4h", 0.2753, 0, 0.5], ["Se", "4i", 0, 0.2725, 0]]}}, "values": {"formation_energy_eV_per_atom": -1.398, "energy_above_hull_meV_per_atom": 27, "cohesive_energy_eV_per_atom": 3.92, "band_gap_eV": 0.93, "gap_is_direct": false, "least_direct_gap_eV": 0.99, "density_g_per_cm3": 5.13, "volume_Å3_per_atom": 25.19, "magnetic_order": "antiferromagnetic", "kind_of_order_is_decided_in_this_method": true, "net_moment_μB_per_formula_unit": 0.0, "formation_energy_with_spin_orbit_eV_per_atom": -1.41, "band_gap_with_spin_orbit_eV": 0.79, "dimensions_of_bonding": 3, "is_polar": false, "nearest_neighbours_Å": {"U–Se": 2.67, "Na–Se": 2.9}, "neighbours": {"Na1": "6 Se (4 at 3.08 and 2 at 3.12 Å) [NaSe₆ octahedron, angles 86 to 94°]", "Na2": "6 Se (2 at 2.90 and 4 at 2.96 Å) [NaSe₆ octahedron, angles 83 to 97°]", "U": "6 Se (2 at 2.67 and 4 at 2.83 Å) [USe₆ octahedron, angles 84 to 96°]", "Se1": "2 U at 2.83 Å and 4 Na (2 at 2.90 and 2 at 3.08 Å)", "Se2": "1 U at 2.67 Å and 5 Na (4 at 2.96 and 1 at 3.12 Å)"}, "lowest_mixture_of_other_formulas": [{"formula": "Na2USe3", "space_group": "C2/m", "share_of_atoms": 0.75, "formation_energy_eV_per_atom": -1.532, "structure_is_by_analogy": true}, {"formula": "Na2Se2", "space_group": "P6_3/mmc", "share_of_atoms": 0.25, "formation_energy_eV_per_atom": -0.987, "structure_is_from": "the Materials Project"}], "energy_above_that_mixture_meV_per_atom": -2}, "notes_on_the_results": {"notes": ["The hull is built from a list of measured and predicted phases of these elements, in the same method. Most of those were relaxed by a learned potential and then loosely by DFT, which in a few left the potential's cell as it was. Where a further search of such a phase's structure and magnetic order ended lower and lowers the hull, that result counts.", "Through its 6 Se, Na1 shares edges with 10 Na and 2 U, and corners with 6 U. Through its 6 Se, Na2 shares edges with 8 Na and 4 U, and corners with 6 Na (Na–Se–Na 171 to 173°). Through its 6 Se, U shares edges with 10 Na and 2 U, and corners with 6 Na.", "The crystal lies 27 meV per atom above another structure of this formula, one from Alexandria in space group P2/c. That structure has a formation energy of −1.425 eV per atom and 25.5 Å³ per atom, and is listed with 16 atoms in its primitive cell. On its own mesh of k-points, that structure's gap is 1.2 eV in r²SCAN+rVV10 (a full calculation may find another magnetic order, and a gap that differs by about 1 eV)."]}, "run_times": {"relaxation_and_ground_state": ["The learned potential PET-OMat, first guess at the structure, which DFT may not use (8 atoms): 8 s on 4 vCPUs (AMD EPYC).", "r²SCAN+rVV10 single point, 3 runs (8 atoms): from 6 s (96 k-points, light settings) to 10 s (96 k-points, spin-polarised, light settings) on 4 vCPUs (AMD EPYC), summing to 25 s.", "r²SCAN+rVV10 single point, 7 runs (spin-polarised): from 8 s (16 atoms, 48 k-points, light settings) to 14 s (16 atoms, 128 k-points) on 16 vCPUs, summing to 78 s.", "r²SCAN+rVV10 relaxation (8 atoms, 96 k-points, spin-polarised, 6 steps): 62 s on 16 vCPUs (Intel Xeon).", "r²SCAN+rVV10 single point (8 atoms, 96 k-points, spin-polarised, light settings): 31 s on 4 vCPUs (Intel Xeon).", "r²SCAN+rVV10 single point (16 atoms, 48 k-points, spin-polarised, light settings): 17 s on 16 vCPUs (Intel Xeon).", "r²SCAN+rVV10 single point with band energies, 4 runs (16 atoms, spin-polarised): from 13 s (36 k-points, bands at 12 k-points) to 31 s (128 k-points, bands at 35 k-points) on 16 vCPUs (Intel Xeon), summing to 92 s.", "r²SCAN+rVV10+SOC single point with band energies, 2 runs (16 atoms, 36 k-points): 44 s (bands at 12 k-points) and 51 s (with a search for the band edges over many further k-points) on 16 vCPUs (Intel Xeon).", "Together these used 96 vCPU-minutes."]}}